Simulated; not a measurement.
{"formula": "MnCu4Au5", "space_group": "P4/mmm", "property": "electric field gradients and quadrupole couplings", "method": {"name": "r²SCAN", "program": "dft", "known_error": "These runs use the DFT code's usual PAW data, as the ground state did."}, "notes": ["The gradients are for atoms at rest. Vzz is the tensor's principal value of largest size. A coupling is the size of eQVzz/h, for the isotope's tabulated quadrupole moment Q (Stone, IAEA, INDC(NDS)-0833, 2021). A site's number counts its element's sites in the structure's order.", "Spin–orbit coupling is left out, which can move the gradients at and beside Au. In our tests it moved some heavy elements' by next to nothing, and Bi's in Bi₂Se₃ by over half.", "The gradients are those of the magnetic state, whose order, uneven filling of the orbitals or slight distortion can give a site a gradient or an asymmetry that the structure's symmetry forbids. Where it makes a site's atoms differ, the largest is given. An NQR line leaves out the hyperfine field of that order, which would split it.", "The remaining notes are on the crystal's structure and ground state.", "r²SCAN can give a metal moments that are too large, or that the real one lacks, and can choose the wrong order."], "caution": "Some of these results are doubtful; see the notes after them.", "structure": {"cell": {"a": 3.172, "c": 14.81}, "sites": [["Mn", "1a", 0, 0, 0], ["Cu", "2g", 0, 0, 0.2073], ["Cu", "2g", 0, 0, 0.4022], ["Au", "1d", 0.5, 0.5, 0.5], ["Au", "2h", 0.5, 0.5, 0.1075], ["Au", "2h", 0.5, 0.5, 0.3047]], "relaxed_in": "r²SCAN", "starting_structure": "a calculated one from the Alexandria database"}, "values": {"sites": {"Mn": {"Vzz_1e21_V_per_m2": 0.23, "asymmetry": 0.0, "isotope": "55Mn", "quadrupole_coupling_size_MHz": 1.83, "highest_NQR_line_MHz": 0.548}, "Cu1": {"Vzz_1e21_V_per_m2": 0.46, "asymmetry": 0.0, "isotope": "63Cu", "quadrupole_coupling_size_MHz": 2.46, "highest_NQR_line_MHz": 1.23}, "Cu2": {"Vzz_1e21_V_per_m2": null}, "Au1": {"Vzz_1e21_V_per_m2": -5.65, "asymmetry": 0.0, "Vzz_axis": "along c (towards a neighbouring Au)", "isotope": "197Au", "quadrupole_coupling_size_MHz": 74.7, "highest_NQR_line_MHz": 37.3}, "Au2": {"Vzz_1e21_V_per_m2": -4.79, "asymmetry": 0.0, "Vzz_axis": "along c (towards a neighbouring Au)", "isotope": "197Au", "quadrupole_coupling_size_MHz": 63.4, "highest_NQR_line_MHz": 31.7}, "Au3": {"Vzz_1e21_V_per_m2": -4.47, "asymmetry": 0.0, "Vzz_axis": "along c (towards a neighbouring Au)", "isotope": "197Au", "quadrupole_coupling_size_MHz": 59.1, "highest_NQR_line_MHz": 29.5}}}, "ground_state": {"method": "r²SCAN", "program": "dft", "energy_above_hull_meV_per_atom": 17, "magnetic_order": "ferromagnetic"}, "notes_on_the_results": {"notes": ["In 10²¹ V/m², Vzz comes out as +0.23 (asymmetry 0.00) at Cu2. That isn't given as a value, since it changes much with the k-points.", "At Au2, a coarser mesh of k-points changes the gradient by 8%.", "By Löwdin's projections in the DFT code, Au1's d orbitals hold 9.77 electrons, and dxy + dx²−y² − (dxz + dyz)/2 − dz² is +0.01, with z along the axis of Vzz; Au2's d orbitals hold 9.73 electrons, and dxy + dx²−y² − (dxz + dyz)/2 − dz² is +0.01, with z along the axis of Vzz; Au3's d orbitals hold 9.77 electrons, and dxy + dx²−y² − (dxz + dyz)/2 − dz² is +0.01, with z along the axis of Vzz. These counts move charge from anions to cations, so they compare only between sites with like neighbours, and to about 0.03 electron. A positive imbalance makes Vzz more positive, but uneven p orbitals, which aren't counted, often outweigh it.", "The gradient at Au1, Au2 and Au3 is less sure than the known error says. Those of linear gold(I) were 11 to 38% too small, and those of square-planar gold(III) up to 1.9 mm/s off, most of all where the measured one is near zero.", "At Mn and Cu1, a coarser mesh of k-points may change the gradient by up to a quarter, or by 0.04 × 10²¹ V/m² where it is small.", "The remaining notes are on the crystal's structure and ground state.", "The crystal's relaxation moved far from the starting structure."]}, "run_times": {"this_property": ["r²SCAN single point with electric field gradients (10 atoms, 2,592 k-points, spin-polarised): 99 s on 16 vCPUs (Intel Xeon).", "r²SCAN single point with electric field gradients on a coarser k-mesh as a check (10 atoms, 1,176 k-points, spin-polarised): 2.9 min on 4 vCPUs (Intel Xeon).", "r²SCAN single point (10 atoms, 576 k-points, spin-polarised): 1.8 min on 4 vCPUs (AMD EPYC).", "Together these used 45 vCPU-minutes."]}}